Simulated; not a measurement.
{"formula": "FeAsO4", "space_group": "Imma", "property": "lattice thermal conductivity", "of": {"temperature_K": 600}, "method": {"name": "the phonons' Boltzmann equation with three-phonon, four-phonon and isotope scattering but none by spins, and wave-like tunnelling between branches, on forces from r²SCAN+U", "program": "The DFT code, phono3py 4.13 and FourPhonon 1.3, with our own scripts for the force constants", "known_error": "Our test against measurement left out runs that failed such a check."}, "notes": ["The forces are those of the antiferromagnetic state that was calculated, at 0 K. Heat that the spins carry is left out, and so is their scattering of phonons. That scattering would lower the lattice's part, above all where the spins are disordered. In our test at 300 K, MnF₂, MnO and MnTe, and NiO and Fe₂O₃ with a U, came out at 0.7 to 1.4 times their measured conductivities, but Cr₂O₃ at 3.4 times.", "An element's sites are numbered in the order in which the structure lists them.", "Wavevectors q are in the reciprocal axes of the conventional cell. After ≡ comes the shortest equivalent one.", "The remaining notes are on the crystal's structure and ground state.", "A real form can lie above another if it is made at high pressure or temperature. DFT can also misrank two forms, as r²SCAN puts rutile above anatase, and hcp Co above bcc.", "In our tests on oxides, the gap in r²SCAN with a U missed measured ones by 0.5 eV on average, and was about as often too wide as too narrow.", "r²SCAN+U can choose the wrong magnetic order, or give one to a crystal that really has none."], "caution": "Some of these results are doubtful; see the notes after them.", "structure": {"cell": {"a": 10.82, "b": 13.55, "c": 6.554}, "sites": [["Fe", "4a", 0, 0, 0], ["Fe", "8g", 0.25, 0.136, 0.25], ["As", "4e", 0, 0.25, 0.0692], ["As", "8g", 0.25, 0.5731, 0.25], ["O", "8h", 0, 0.1447, 0.9373], ["O", "8i", 0.1275, 0.25, 0.2245], ["O", "16j", 0.1361, 0.0156, 0.2093], ["O", "16j", 0.2185, 0.1395, 0.5449]], "relaxed_in": "r²SCAN+U (U = 2.5 eV on Fe)", "starting_structure": "a measured one from the Crystallography Open Database"}, "values": {"conductivity_W_per_m_K": null}, "ground_state": {"method": "r²SCAN+U", "program": "dft", "energy_above_hull_meV_per_atom": 13, "magnetic_order": "antiferromagnetic"}, "notes_on_the_results": {"notes": ["The conductivity isn't settled, since the mesh of phonons is too coarse for it.", "The solution itself came to 3.46 W/(m K), as a mean over directions. That and the figures below may be far off, and count as no values. The force constants were fitted to the forces in 20 randomly displaced supercells, with Born charges found by perturbation theory with PBEsol+U, on the crystal as relaxed in that, with a U of 3.5 eV on Fe.", "By direction, the solution came to 2.83 W/(m K) along a, 3.35 along b and 4.19 along c.", "The heat capacity is 2.81 MJ/(m³ K). In displacements as large as classical thermal motion's, the cubic forces are 21% of the harmonic ones. The strongest bonds set that figure, which says little of a loosely held atom. Over all the modes, most of which carry little heat, the phonons' widths are on average 3.5% of their frequencies. Four-phonon collisions make 10% of the scattering of those that carry the heat.", "Half of the heat is carried by phonons below 61 cm⁻¹, and nine tenths below 163, in a spectrum that reaches 977 and whose widest gap runs from 588 to 663. Half is carried by free paths of over 26 nm, in modes that hold 0.54% of the heat capacity. Half is carried by phonons that are faster than 3.1 km/s, and half by those that live longer than 6.9 ps. These medians follow whichever modes still carry the heat, so more scattering can raise them.", "By frequency, in steps of 50 cm⁻¹ from zero, the shares of the heat are 29, 48, 11, 4, 2, 1 and 1%, with 4% above 350. By branch, counted from the lowest at each wavevector, the first 6 carry 22, 28, 21, 6, 2 and 1%, and the other 102 together 21%.", "These are the 8 modes with the largest shares of the heat on this mesh of 126 wavevectors, each with its number of equivalent wavevectors, its frequency, speed and lifetime, and their joint share: branch 2 at q = (0, 0, 1/7), ×2, 24 cm⁻¹, 3.4 km/s, 53 ps, 4.3%; branch 1 at q = (0, 1/3, 0), ×2, 26 cm⁻¹, 3.0 km/s, 50 ps, 3.8%; branch 3 at q = (0, 1/3, 1/7), ×4, 69 cm⁻¹, 5.6 km/s, 8.1 ps, 3.6%; branch 3 at q = (0, 1/3, 0), ×2, 56 cm⁻¹, 6.5 km/s, 10 ps, 3.5%; branch 3 at q = (0, 0, 1/7), ×2, 51 cm⁻¹, 6.4 km/s, 11 ps, 3.2%; branch 2 at q = (0, 1/3, 0), ×2, 27 cm⁻¹, 3.2 km/s, 36 ps, 3.1%; branch 1 at q = (1/3, 1/3, 1/7), ×8, 54 cm⁻¹, 3.2 km/s, 9.0 ps, 2.7%; branch 1 at q = (1/3, 0, 1/7), ×4, 41 cm⁻¹, 3.0 km/s, 17 ps, 2.7%. The modes nearest Γ also stand for the longer waves that the mesh misses, so their shares, and those of the lowest frequencies, depend on the mesh.", "It would be 10% higher without four-phonon scattering, the same with one isotope of each element, and the same by relaxation times. Tunnelling between modes gives 19% of it, or 0.64 W/(m K), which is left out of the shares of the heat above. Our own correction for the longest sound waves, which phono3py's mesh samples poorly, gives 15% of the conductivity. In grains of 100 nm, whose walls scatter every phonon, it is 2.70 W/(m K), or 78% as much. That includes 0.64 W/(m K) of tunnelling, which was calculated again with the walls' scattering added to the modes' widths. Of the heat in those grains, tunnelling aside, half is carried below 70 cm⁻¹ and nine tenths below 216, and the lowest three branches carry 61%. With tunnelling, the conductivity within such a grain is 2.27 W/(m K) along a, 2.49 along b and 3.34 along c. Tunnelling isn't calculated again for the mean values without four-phonon scattering and with one isotope of each element, but is held at 0.64 W/(m K).", "By the fitted force constants, the lowest optical mode at Γ is 67 cm⁻¹, with 41% of its kinetic energy on As (41% on As2), 32% on O (19% on O4 and 12% on O3) and 27% on Fe (27% on Fe2); and the lowest mode of the waves that double the cell, at the zone-boundary point q = (0, 0, 1) ≡ (0, 1, 0), is 53 cm⁻¹, moving the atoms mostly along c, with 35% of its kinetic energy on As (35% on As2), 34% on O (15% on O4 and 12% on O3) and 31% on Fe (31% on Fe2). A mode can be low because its atoms are heavy, so these shares needn't show which atom is held most loosely.", "A separate calculation of its harmonic spectrum, by frozen waves, found no imaginary mode at its own wavevectors.", "The remaining notes are on the crystal's structure and ground state.", "The crystal lies 13 meV per atom above another structure of this formula, one from our own calculations in space group Pbcn."]}, "run_times": {"this_property": ["Drawing of randomly displaced supercells: 6 s on 4 vCPUs (Intel Xeon).", "r²SCAN+U single point, 24 runs (spin-polarised): from 38 s (216 atoms, 1 k-point) to 4.0 min (360 atoms, 2 k-points) on 16 vCPUs, summing to 44 min.", "PBEsol+U single point, 2 runs (72 atoms, spin-polarised): 17 s (12 k-points) and 30 s (54 k-points) on 16 vCPUs (AMD EPYC).", "PBEsol+U relaxation (72 atoms, 12 k-points, spin-polarised, 5 steps): 26 s on 16 vCPUs (AMD EPYC).", "PBEsol+U single point with band energies, 3 runs (72 atoms, 54 k-points, spin-polarised): from 64 s (bands at 7 k-points) to 99 s (bands at 41 k-points) on 16 vCPUs (AMD EPYC), summing to 4.0 min.", "PBEsol+U DFPT permittivity and Born charges with their ground state (72 atoms, 16 k-points, further k-points of its own for the field's response, spin-polarised): 2.8 min on 16 vCPUs (AMD EPYC).", "phono3py and FourPhonon, phonon Boltzmann transport with three-phonon scattering and randomly sampled four-phonon processes, after a fit of force constants to given forces (36 atoms, 126 three-phonon q-points): 6.9 min on 16 vCPUs (Intel Xeon).", "Together these used 16 vCPU-hours."]}}